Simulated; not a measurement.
{"formula": "LaNb2Ir2", "space_group": "I4/mmm", "property": "optical response and colour of a metal", "method": {"name": "r²SCAN", "program": "dft", "known_error": "In our tests on 21 metals, its reflectance near 633 nm missed the measured one by 4 percentage points in the median, but by 19 to 28 in copper, TiN and AuAl₂, and in an earlier test by 38 in VN."}, "notes": ["The spectrum is that of independent particles, without local fields or spin–orbit coupling. The free electrons' damping isn't calculated, but taken as 0.1 eV. The transitions between bands are smeared by 0.1 eV, and their lifetimes, which would smooth peaks and dips, are left out.", "A reflectance is a flat surface's at normal incidence, and the colour is that of its mirror reflection in daylight. They and ε are means over polarisations. The film is free-standing and has that mean ε, and the sunlight is AM1.5G. The sphere is far smaller than the wavelength, and a value for a range is a mean over photon energy.", "r²SCAN misplaces the f levels of La, so the transitions from or to them are unreliable.", "The lowest plasmon is taken as the first energy at which ε₁ rises through zero with an ε₂ under 2, or under 5 if that zero is sharp. The strongest peak of energy loss can lie far higher. Over 8 eV ε₁ often grazes zero, so the plasmon can be many eV wide, and another zero could have counted. Its energy hasn't been tested against measurement."], "values": {"unscreened_plasma_energy_of_free_electrons_eV": 4.58, "least_unscreened_plasma_energy_over_polarisations_eV": 3.55, "polarisation_of_plasmon_and_onset": "across c", "lowest_plasmon_eV": 13.23, "interband_onset_eV": null, "reflectance_percent": {"450 nm": 49, "550 nm": 52, "633 nm": 52, "650 nm": 52}, "permittivity_at_633_nm": {"ε1": 8.0, "ε2": 25}, "interband_ε2": {"0.5 eV": 18, "0.75 eV": 26, "1 eV": 21, "1.25 eV": 21, "1.5 eV": 20, "2 eV": 25, "3 eV": 13, "5 eV": 14}, "colour_CIELAB": {"L*": 77, "a*": -1, "b*": 3, "C*": 4}, "sunlight_absorbed_by_an_opaque_piece_percent": 46, "daylight_through_a_10_nm_film_percent": 20, "width_of_hyperbolic_range_eV": 0.0, "absorption_of_a_small_sphere_in_water_um2_per_um3": {"400 to 700 nm": 13, "700 to 1350 nm": 5.5}, "mean_interband_ε2_from_800_to_2500_nm": 22}, "structure": {"cell": {"a": 4.486, "c": 10.569}, "sites": [["La", "2a", 0, 0, 0], ["Nb", "4d", 0, 0.5, 0.25], ["Ir", "4e", 0, 0, 0.3714]], "relaxed_in": "r²SCAN", "starting_structure": "a calculated one from the Alexandria database"}, "ground_state": {"method": "r²SCAN", "program": "dft", "energy_above_hull_meV_per_atom": 1, "magnetic_order": "none"}, "notes_on_the_results": {"notes": ["The free electrons' plasma energy is 4.58 eV (5.0 across c and 3.6 along c). The plasmon is given for light polarised across c, where the crystal conducts best. That polarisation's ε₁ first rises through zero at 1.43 eV, but with an ε₂ of 18 that is too damped to count as a plasmon. The lowest zero that is sharp, or has little loss, is the plasmon at 13.23 eV.", "Up to 8 eV, the mean ε₂ of the transitions between bands has local peaks of 27 at 0.7 eV, 25 at 2.0 eV and 16 at 4.6 eV. For light polarised across c, the ε₂ of the transitions between bands is already over 1 at 0.3 eV, the lowest energy that is looked at, so no onset is given. A clear window, in which it stays under 1 just above the plasmon, is looked for only where the plasmon lies under 5 eV.", "At 633 nm, by axis, ε is 5.4 + 19i across c and 13 + 36i along c. Depending on the polarisation, it reflects 49% across c and 59% along c, a contrast of 10 points.", "Between 0.5 and 5 eV, a small sphere of it in water absorbs with its most prominent peak at 3.24 eV, where its cross-section for each volume is 22 μm² per μm³ and ε is −0.29 + 11i for the polarisation that absorbs most. By 5 eV that cross-section has risen further, to 38. The sphere's plasmon needs ε₁ near −3.5 and a small ε₂.", "From 2.24 eV to 3.25 eV, ε₁ is negative for one polarisation and positive for another, and that is the widest of several such stretches. But to count as hyperbolic it has to be larger in size than ε₂ in both, and no such range is 0.05 eV wide. Within that stretch it comes nearest at 2.44 eV, where ε is 5.4 + 16i across c and −9.1 + 26i along c."]}, "run_times": {"this_property": ["r²SCAN single point with independent-particle optics (5 atoms, 576 k-points, 100 bands, k·p interpolation between the k-points): 73 s on 4 vCPUs (AMD EPYC)."]}}